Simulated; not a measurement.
{"formula": "La6Rh3P", "space_group": "P2_1/m", "property": "relaxed structure and formation energy", "method": {"name": "r²SCAN", "program": "dft", "known_error": "On alloys and other crystals with few anions or none in our tests, it missed measured formation enthalpies by 0.05 eV per atom and volumes by 1.5% on average. Its competing phases and elements may have used any of our builds. Put on one zero, their energies agreed within 0.13 meV per atom in nine of ten, but about one magnetic run in fifty ended in another state."}, "notes": ["The hull is built from a list of measured and predicted phases of these elements, in the same method. Most of those were relaxed by a learned potential and then loosely by DFT, which in a few left the potential's cell as it was.", "In our tests the cohesive energies of 22 transition metals missed by 0.4 eV per atom on average, and a compound carries its elements' errors in proportion.", "The states at the Fermi level are averaged over about 0.1 eV.", "A label such as La1 counts that element's sites, in the structure's order.", "The formation energy is relative to double hcp La, fcc Rh and black P (measured enthalpies usually start from red P or else from white P, which lies higher).", "Our list of phases has no other structure of this formula, so none was compared."], "values": {"formation_energy_eV_per_atom": -0.838, "energy_above_hull_meV_per_atom": 62, "cohesive_energy_eV_per_atom": 5.17, "band_gap_eV": 0.0, "states_at_fermi_level_per_eV_per_atom": 0.57, "unenhanced_sommerfeld_coefficient_mJ_per_K2_per_mol_of_atoms": 1.35, "density_g_per_cm3": 6.75, "volume_Å3_per_atom": 28.87, "magnetic_order": "none", "dimensions_of_bonding": 3, "is_polar": false, "nearest_neighbours_Å": {"La–Rh": 2.75, "La–P": 3.05}, "neighbours": {"La1": "4 Rh (2 at 2.78, 1 at 2.85 and 1 at 3.51 Å) and 6 La (2 at 3.66, 3 at 3.83 and 1 at 3.89 Å)", "La2": "4 Rh (2 at 2.85, 1 at 2.98 and 1 at 3.02 Å) and 3 La (2 at 3.91 and 1 at 3.98 Å)", "La3": "2 Rh at 3.00 Å, 3 P (2 at 3.05 and 1 at 3.15 Å) and 7 La at 3.78 to 3.93 Å", "La4 and La6": "3 Rh at 2.86 to 2.98 Å, 2 P at 3.25 to 3.26 Å and 6 La at 3.48 to 4.05 Å", "La5": "3 Rh (2 at 2.75 and 1 at 3.04 Å), 1 P at 3.50 Å and 6 La at 3.78 to 3.94 Å", "Rh1 and Rh2": "6 La at 2.75 to 3.02 Å [octahedron, angles 83 to 100°]", "Rh3": "7 La (6 at 2.78 to 3.04 and 1 at 3.51 Å)", "P": "8 La at 3.05 to 3.50 Å"}, "lowest_mixture_of_other_formulas": [{"formula": "La5Rh3", "space_group": "P-1", "share_of_atoms": 0.8, "formation_energy_eV_per_atom": -0.67, "structure_is_from": "Alexandria"}, {"formula": "LaP", "space_group": "Fm-3m", "share_of_atoms": 0.2, "formation_energy_eV_per_atom": -1.823, "structure_is_from": "the Materials Project"}], "energy_above_that_mixture_meV_per_atom": 62}, "structure": {"cell": {"a": 12.047, "b": 4.195, "c": 12.087, "beta": 109.03}, "sites": [["La", "2e", 0.042, 0.25, 0.3959], ["La", "2e", 0.1033, 0.25, 0.9375], ["La", "2e", 0.3817, 0.25, 0.5422], ["La", "2e", 0.579, 0.25, 0.9031], ["La", "2e", 0.709, 0.25, 0.2411], ["La", "2e", 0.7673, 0.25, 0.7373], ["Rh", "2e", 0.0576, 0.25, 0.1655], ["Rh", "2e", 0.346, 0.25, 0.915], ["Rh", "2e", 0.8067, 0.25, 0.5067], ["P", "2e", 0.4493, 0.25, 0.3113]], "relaxed_in": "r²SCAN", "before_relaxation": {"source": "a guess, made by putting other elements into a known structure and scaling its cell", "space_group": "P2_1/m", "cell": {"a": 11.802, "b": 4.219, "c": 12.253, "beta": 107.38}, "sites": [["La", "2e", 0.0235, 0.25, 0.3911], ["La", "2e", 0.1094, 0.25, 0.9501], ["La", "2e", 0.351, 0.25, 0.5392], ["La", "2e", 0.5793, 0.25, 0.9096], ["La", "2e", 0.7139, 0.25, 0.2275], ["La", "2e", 0.7932, 0.25, 0.7394], ["Rh", "2e", 0.0385, 0.25, 0.164], ["Rh", "2e", 0.3448, 0.25, 0.9213], ["Rh", "2e", 0.824, 0.25, 0.5071], ["P", "2e", 0.4464, 0.25, 0.3112]]}}, "notes_on_the_results": {"notes": ["DFT reaches this structure both by itself and after a learned potential has taken the relaxation's first steps. No distortion of lower symmetry was looked for, except any that an order of spins or orbitals brings, so the crystal may be unstable against one.", "Through its 3 P, La3 shares edges with 4 La, and corners with 13 La (La–P–La 70 to 153°). Through their 2 P, La4 and La6 each share edges with 2 La, and corners with 10 La (La–P–La 71 to 153°). Through its 1 P, La5 shares corners with 7 La (La–P–La 70 to 136°). That count leaves out Rh.", "No lower state came from starting with parallel spins."]}, "run_times": {"relaxation_and_ground_state": ["The learned potential PET-MAD, first guess at the structure, which DFT may not use (20 atoms): 17 s on 4 vCPUs (AMD EPYC).", "r²SCAN single point, 2 runs (20 atoms, 18 k-points, spin-polarised): 82 s to 2.9 min each on 4 vCPUs (Intel Xeon).", "r²SCAN single point, 4 runs (20 atoms): from 17 s (144 k-points) to 20 s (56 k-points, spin-polarised, light settings) on 16 vCPUs, summing to 74 s.", "r²SCAN relaxation, 2 runs (20 atoms): 24 s (36 k-points, 6 steps) and 48 s (72 k-points, 10 steps) on 16 vCPUs (Intel Xeon).", "r²SCAN single point with band energies (20 atoms, 84 k-points, bands at 148 k-points): 57 s on 16 vCPUs (Intel Xeon).", "Together these used 72 vCPU-minutes."]}}